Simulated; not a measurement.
{"formula": "Na2TlMoF6", "space_group": "P2_1/c", "property": "relaxed structure and formation energy", "method": {"name": "r²SCAN+U (U = 2.7 eV on Mo)", "program": "our DFT code", "known_error": "On oxides and halides with a U in our tests, it missed measured formation enthalpies by 0.03 eV per atom and volumes by 1% on average. Its competing phases and elements may have used any of our builds. Put on one zero, their energies agreed within 0.13 meV per atom in nine of ten, but about one magnetic run in fifty ended in another state."}, "notes": ["The values with spin–orbit coupling rest on a further run, with no atom moved and the spins started along c. All the others leave it out. In our tests on six compounds, our DFT code and VASP differed by 0.01 eV per atom on average in the coupling's effect on the formation energy.", "The hull is built from a list of measured and predicted phases of these elements, in the same method. Most of those were relaxed by a learned potential and then loosely by DFT, which in a few left the potential's cell as it was.", "The energies of the metals with a U, and of O₂, F₂ and Cl₂, each have a shift that is fitted to measured formation enthalpies.", "In our tests on fluorides of Cr and Co, the method favoured the metal's higher valence by about 0.2 eV per metal atom, which bears on the energy above the hull.", "A label such as F1 counts that element's sites, in the structure's order.", "The formation energy is relative to bcc Na, hcp Tl, Mo's fitted energy and F₂'s fitted energy.", "Our list of phases has no other structure of this formula, so none was compared.", "The gap in r²SCAN+U may be too narrow, but a U on Mo or W can also open a gap in a crystal that is really a metal.", "r²SCAN+U can choose the wrong magnetic order, or give one to a crystal that really has none."], "caution": "Some of these results are doubtful; see the notes after them.", "structure": {"cell": {"a": 5.892, "b": 6.289, "c": 10.266, "beta": 124.8}, "sites": [["Na", "4e", 0.2147, 0.0068, 0.7135], ["Tl", "2a", 0, 0, 0], ["Mo", "2d", 0.5, 0, 0.5], ["F", "4e", 0.1802, 0.1373, 0.4946], ["F", "4e", 0.1964, 0.7878, 0.3392], ["F", "4e", 0.4618, 0.1851, 0.3205]], "relaxed_in": "r²SCAN+U (U = 2.7 eV on Mo)", "before_relaxation": {"source": "a calculated one from the Alexandria database", "space_group": "P2_1/c", "cell": {"a": 6.137, "b": 6.299, "c": 10.583, "beta": 124.63}, "sites": [["Na", "4e", 0.2351, 0.0153, 0.7151], ["Tl", "2a", 0, 0, 0], ["Mo", "2d", 0.5, 0, 0.5], ["F", "4e", 0.1644, 0.1282, 0.4769], ["F", "4e", 0.2534, 0.7399, 0.3734], ["F", "4e", 0.4289, 0.1514, 0.3007]]}}, "values": {"formation_energy_eV_per_atom": -2.712, "energy_above_hull_meV_per_atom": 46, "band_gap_eV": 3.12, "gap_is_direct": false, "least_direct_gap_eV": 3.29, "density_g_per_cm3": 4.89, "volume_Å3_per_atom": 15.62, "magnetic_order": "ferromagnetic", "kind_of_order_is_decided_in_this_method": false, "net_moment_μB_per_formula_unit": 3.0, "formation_energy_with_spin_orbit_eV_per_atom": -2.692, "band_gap_with_spin_orbit_eV": 2.87, "dimensions_of_bonding": 3, "is_polar": false, "nearest_neighbours_Å": {"Mo–F": 2.04, "Na–F": 2.26, "Tl–F": 2.53}, "neighbours": {"Na": "6 F at 2.26 to 2.52 Å", "Tl": "2 F at 2.53 Å (180° apart) [4 more F at 3.06 to 3.09 Å]", "Mo": "6 F (2 at 2.04 and 4 at 2.08 Å) [MoF₆ octahedron, angles 84 to 96°]", "F1": "1 Mo at 2.04 Å, 2 Na at 2.26 and 2.29 Å and 1 Tl at 2.53 Å", "F2": "1 Mo at 2.08 Å and 2 Na at 2.30 and 2.52 Å", "F3": "1 Mo at 2.08 Å and 2 Na at 2.29 and 2.44 Å"}, "shortest_distances_of_other_pairs_Å": {"Na–Mo": 3.44, "Na–Tl": 3.59, "Na–Na": 3.6}, "lowest_mixture_of_other_formulas": [{"formula": "Na3MoF6", "space_group": "P2_1/c", "share_of_atoms": 0.5, "formation_energy_eV_per_atom": -2.955, "structure_is_by_analogy": true}, {"formula": "NaTl2MoF6", "space_group": "Fm-3m", "share_of_atoms": 0.5, "formation_energy_eV_per_atom": -2.562, "structure_is_from": "the Materials Project"}], "energy_above_that_mixture_meV_per_atom": 46}, "notes_on_the_results": {"notes": ["DFT reaches this structure both by itself and after a learned potential has taken the relaxation's first steps. No distortion of lower symmetry was looked for, except any that an order of spins or orbitals brings, so the crystal may be unstable against one.", "The lowest orders that were compared lie within 1 meV per magnetic atom of each other, so in this method the crystal would order only below about 10 K, if at all, unless other pairs of spins couple more strongly.", "The crystal's relaxation moved far from the starting structure.", "Through its 6 F, Na shares edges with 1 Na and 2 Mo, and corners with 4 Na (Na–F–Na 130 to 133°) and 2 Mo. Through its 6 F, Mo shares edges with 4 Na, and corners with 4 Na. That count leaves out Tl.", "The magnetic order is undecided, since the lowest states are too close to rank with confidence.", "Occupations of the d shells' natural orbitals, out of 1 for each spin, with U = 2.7 eV on Mo: Mo, majority 0.99 × 2, 0.98, 0.24, 0.23 and minority 0.21, 0.20, 0.10, 0.09, 0.08.", "The band gap is indirect, from the zone-boundary point k = (0.5, 0.5, −0.5) to the zone-boundary point k = (0.5, 0, 0). Both edges of the gap belong to the majority spin. The least direct gap within one spin lies at the zone-boundary point k = (0.5, 0, 0). Here k is in the reciprocal axes of the conventional cell."]}, "run_times": {"relaxation_and_ground_state": ["The learned potential PET-MAD, first guess at the structure, which DFT may not use (20 atoms): 13 s on 4 vCPUs (AMD EPYC).", "Our DFT code, r²SCAN+U single point, 7 runs (20 atoms): from 25 s (36 k-points, light settings) to 65 s (36 k-points, spin-polarised) on 4 vCPUs (Intel Xeon), summing to 3.8 min.", "Our DFT code, r²SCAN+U single point, 7 runs (spin-polarised, light settings): from 7 s (20 atoms, 36 k-points) to 26 s (40 atoms, 16 k-points) on 16 vCPUs, summing to 1.9 min.", "Our DFT code, r²SCAN+U relaxation, 5 runs (20 atoms, spin-polarised): from 12 s (24 k-points, 7 steps) to 22 s (120 k-points, 2 steps) on 16 vCPUs, summing to 86 s.", "Our DFT code, r²SCAN+U single point with band energies, 4 runs (20 atoms, spin-polarised): from 11 s (24 k-points, bands at 17 k-points) to 44 s (120 k-points, bands at 9 k-points) on 16 vCPUs, summing to 94 s.", "Our DFT code, r²SCAN+U+SOC single point with band energies, 2 runs (20 atoms, 24 k-points): 30 s (with a search for the band edges over many further k-points) and 31 s (bands at 17 k-points) on 16 vCPUs (Intel Xeon).", "Together these used 1.8 vCPU-hours."]}}